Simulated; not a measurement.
{"formula": "Sr2FeO3F", "space_group": "P4/nmm", "property": "surface energy and band edges", "of": {"face": "(0 0 1)", "termination": "F, with Sr at 0.75 Å beneath it as cut"}, "method": {"name": "r²SCAN+U (U = 2.5 eV on Fe) on a slab, with HSE06 for the band edges that are marked so", "program": "dft", "known_error": "Magnets with a gap are untested, and on ten faces of other crystals ionisation energies were on average 0.8 eV too low in r²SCAN and 0.4 eV off in HSE06, and up to 1.7 and 1.1 too low. No slab in those tests had a U."}, "notes": ["The slab was started in the crystal's magnetic order, and no other was tried at the face.", "The moments are sizes, for each element's outermost atoms, however deep those lie. Each is within a sphere whose radius is about 0.4 of its atom's shortest bond, so a change in that bond at the face changes the value by that alone.", "The cut breaks 13.4 Sr–F (2.48 Å) bonds per nm², for the two new faces together.", "With a U, the d or f electrons at a face may have several states, and no other was sought.", "The slab is bare and stoichiometric. A learned potential (PET-OMat) chose its cut and starting positions, from which r²SCAN+U relaxed it, with its middle held. A reconstruction may have been missed.", "The remaining notes are on the crystal's structure and ground state.", "In our tests on oxides, the gap in r²SCAN with a U missed measured ones by 0.5 eV on average, and was about as often too wide as too narrow.", "r²SCAN+U can choose the wrong magnetic order, or give one to a crystal that really has none."], "structure": {"origin_choice": 2, "cell": {"a": 3.865, "c": 13.154}, "sites": [["Sr", "2c", 0.25, 0.25, 0.1045], ["Sr", "2c", 0.25, 0.25, 0.3771], ["Fe", "2c", 0.25, 0.25, 0.7719], ["O", "2c", 0.25, 0.25, 0.9174], ["O", "4f", 0.75, 0.25, 0.2544], ["F", "2c", 0.25, 0.25, 0.5658]], "relaxed_in": "r²SCAN+U (U = 2.5 eV on Fe)", "starting_structure": "a measured one from the Crystallography Open Database", "slab": {"atoms": 56, "thickness_A": 26.3, "surface_cell": {"a": 5.47, "b": 5.47, "gamma": 90.0}}}, "values": {"surface_energy_J_per_m2": 0.55, "ionisation_energy_eV": 3.94, "electron_affinity_eV": 1.15, "ionisation_energy_hse06_eV": 4.6, "electron_affinity_hse06_eV": 0.76, "gap_at_face_eV": 2.79, "tensile_surface_stress_averaged_over_directions_N_per_m": 1.1, "outer_atoms_move_out_from_slab_middle_A": {"F": -0.09}, "moment_within_spheres_of_topmost_atoms_μB": {"Fe": 3.8}, "their_moment_within_spheres_in_the_crystal_μB": {"Fe": 3.78}}, "ground_state": {"method": "r²SCAN+U", "program": "dft", "energy_above_hull_meV_per_atom": 3, "magnetic_order": "antiferromagnetic"}, "run_times": {"this_property": ["The learned potential PET-OMat, first guess at the structure, which DFT may not use (28 atoms): 11 s on 4 vCPUs (Intel Xeon).", "The learned potential PET-OMat, screening and relaxations of candidate slabs, 4 runs: from 85 s (at most 96 atoms, 1 face) to 7.5 min (at most 200 atoms, 7 faces) on 16 vCPUs, summing to 13 min.", "r²SCAN+U relaxation in a fixed cell, 6 runs (spin-polarised, cell with vacuum): from 12 s (28 atoms, 9 k-points, 4 steps) to 5.0 min (140 atoms, 6 k-points, 6 steps) on 16 vCPUs (AMD EPYC), summing to 16 min.", "r²SCAN+U single point, 3 runs (28 atoms, spin-polarised): from 30 s (9 k-points, cell with vacuum) to 48 s (16 k-points, cell with vacuum) on 4 vCPUs (AMD EPYC), summing to 1.9 min.", "r²SCAN+U single point, 9 runs (spin-polarised): from 16 s (28 atoms, 42 k-points) to 3.2 min (140 atoms, 6 k-points, cell with vacuum) on 16 vCPUs (AMD EPYC), summing to 11 min.", "r²SCAN+U single point with band energies, 3 runs (spin-polarised, cell with vacuum): from 1.8 min (56 atoms, 16 k-points, bands at 28 k-points) to 7.8 min (140 atoms, 6 k-points, bands at 17 k-points) on 16 vCPUs (AMD EPYC), summing to 17 min.", "r²SCAN+U single point with band energies (28 atoms, 16 k-points, bands at 1 k-point, spin-polarised): 27 s on 4 vCPUs (AMD EPYC).", "HSE06 single point with band energies (28 atoms, 16 k-points, bands at 2 k-points, spin-polarised): 60 s on 16 vCPUs (AMD EPYC).", "HSE06 single point (28 atoms, 9 k-points, spin-polarised, cell with vacuum): 16 min on 16 vCPUs (AMD EPYC).", "HSE06 single point, 2 runs (84 atoms, 2 k-points, spin-polarised, cell with vacuum): 32 to 42 min each on 32 vCPUs (AMD EPYC).", "Together these used 59 vCPU-hours.", "These runs were for 3 cuts of its faces together."]}}